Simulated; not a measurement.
{"formula": "LiTl3Pa2Te6", "space_group": "C2/m", "property": "band gap", "method": {"name": "HSE06, without phonons or spin–orbit coupling", "program": "dft", "known_error": "We have no test on such magnets, and in our tests on four magnetic dioxides of actinides HSE06 missed the measured gap by 0.3 eV on average."}, "notes": ["Whether the gap is direct is judged in the zone of the magnetic cell, which is twice as large as the crystal's primitive cell and folds its bands.", "Spin–orbit coupling, which is left out, splits a partly filled f shell, and may change this gap markedly.", "The remaining notes are on the crystal's structure and ground state.", "Few compounds of Pa have been made, so a missing competing phase is likelier than usual.", "A partly filled 5f shell has several states in r²SCAN, and a calculation can end in one that is up to 0.1 eV per atom above the lowest, with another gap and another ranking of the magnetic orders.", "r²SCAN+rVV10 can choose the wrong magnetic order, or give one to a crystal that really has none."], "caution": "The crystal's structure or ground state is in some doubt; see the notes after the results.", "values": {"band_gap_eV": 1.54, "gap_type": "indirect", "least_direct_gap_eV": 1.83, "band_gap_with_spin_orbit_eV": null}, "structure": {"cell": {"a": 7.689, "b": 13.329, "c": 8.475, "beta": 107.47}, "sites": [["Li", "2a", 0, 0, 0], ["Tl", "2d", 0, 0.5, 0.5], ["Tl", "4h", 0, 0.1657, 0.5], ["Pa", "4g", 0, 0.3332, 0], ["Te", "4i", 0.2659, 0, 0.7871], ["Te", "8j", 0.2421, 0.1696, 0.2182]], "relaxed_in": "r²SCAN+rVV10", "starting_structure": "a calculated one from the Alexandria database"}, "ground_state": {"method": "r²SCAN+rVV10", "program": "dft", "energy_above_hull_meV_per_atom": 5, "band_gap_eV": 0.8, "band_gap_with_spin_orbit_eV": 0.6, "magnetic_order": "antiferromagnetic"}, "notes_on_the_results": {"notes": ["HSE06 with spin–orbit coupling isn't set up here for magnets. The change that the coupling makes in r²SCAN+rVV10 would leave a gap of 1.34 eV, but what it does to this partly filled shell there needn't hold in HSE06.", "The remaining notes are on the crystal's structure and ground state.", "The ground state's moments on protactinium are the spins alone, without the orbital moments that spin–orbit coupling brings. The real moments on protactinium, and their order, may be quite different, or they may vanish.", "The ground state's band edges weren't searched for again with spin–orbit coupling, so its gap with that may be too wide."]}, "run_times": {"this_property": ["HSE06 single point with band energies, with its SCF unconverged, 2 runs (24 atoms, 12 k-points, bands at 6 k-points, spin-polarised): 3.7 to 14 min each on 32 vCPUs (Intel Xeon).", "PBEsol+U single point, 2 runs (24 atoms, 4 k-points, spin-polarised): 29 s to 9.2 min each on 4 vCPUs (Intel Xeon).", "PBEsol+U search for the lowest filling of the orbitals (24 atoms, 4 k-points, spin-polarised, light settings): 9.2 min on 4 vCPUs (Intel Xeon).", "HSE06 single point with band energies (24 atoms, 12 k-points, bands at 6 k-points, spin-polarised): 19 min on 32 vCPUs (Intel Xeon).", "Together these used 21 vCPU-hours."]}}